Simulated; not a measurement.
{"formula": "TiFePtAl", "space_group": "F-43m", "property": "Bader charges", "method": {"name": "r²SCAN, with Bader's analysis of the density", "program": "our DFT code", "known_error": "In our tests on over 100 crystals, our DFT code's and VASP's mean charges of an element differed by 0.01 e in the median, and by about 0.3 e at most, in perchlorates, where our DFT code's match a calculation with all the electrons."}, "notes": ["A Bader charge is not an oxidation state: in a salt it's usually smaller, and in an alloy it also counts how the atoms share the space.", "Our own script averages the atoms' charges, and gives any maximum of the density on a bond between two like atoms of a non-metal or metalloid to those atoms.", "Electrons between the atoms, as in an electride, count as an atom's unless the density has a maximum there.", "The values leave out spin–orbit coupling.", "The remaining notes are on the crystal's structure and ground state.", "r²SCAN can give a metal moments that are too large, or that the real one lacks, and can choose the wrong order."], "structure": {"cell": {"a": 6.058}, "sites": [["Ti", "4a", 0, 0, 0], ["Fe", "4c", 0.25, 0.25, 0.25], ["Pt", "4d", 0.75, 0.75, 0.75], ["Al", "4b", 0.5, 0.5, 0.5]], "relaxed_in": "r²SCAN", "starting_structure": "a calculated one from the Open Quantum Materials Database"}, "values": {"mean_charges_e": {"Ti": 1.47, "Fe": -0.58, "Pt": -2.7, "Al": 1.81}, "mean_basin_volumes_Å3": {"Ti": 9.2, "Fe": 14.8, "Pt": 25.3, "Al": 6.3}}, "ground_state": {"method": "r²SCAN", "program": "our DFT code", "energy_above_hull_meV_per_atom": 0, "magnetic_order": "antiferromagnetic"}, "run_times": {"this_property": ["Our DFT code, r²SCAN single point with Bader charges (8 atoms, 768 k-points, spin-polarised): 1.8 min on 4 vCPUs (AMD EPYC)."]}}